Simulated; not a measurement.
{"formula": "MgSnMoO6", "space_group": "P4_2nm", "property": "relaxed structure and formation energy", "method": {"name": "r²SCAN", "program": "dft", "known_error": "On oxides and halides in our tests, it missed measured formation enthalpies by 0.07 eV per atom and volumes by 1% on average. Its competing phases and elements may have used any of our builds. Put on one zero, their energies agreed within 0.13 meV per atom in nine of ten, but about one magnetic run in fifty ended in another state."}, "notes": ["A learned potential took the relaxation's first steps, and DFT finished it. No distortion of lower symmetry was looked for, except any that an order of spins or orbitals brings, so the crystal may be unstable against one.", "The values with spin–orbit coupling rest on a further run, with no atom moved. All the others leave it out.", "The hull is built from a list of measured and predicted phases of these elements, in the same method. Most of those were relaxed by a learned potential and then loosely by DFT, which in a few left the potential's cell as it was.", "In our tests the cohesive energies of 22 transition metals missed by 0.4 eV per atom on average, and a compound carries its elements' errors in proportion.", "A label such as O1 counts that element's sites, in the structure's order.", "Our list of phases has no other structure of this formula, so none was compared.", "The gap in r²SCAN is typically 20 to 30% too narrow, by our tests."], "values": {"formation_energy_eV_per_atom": -2.175, "energy_above_hull_meV_per_atom": 110, "cohesive_energy_eV_per_atom": 5.25, "band_gap_eV": 1.51, "gap_is_direct": true, "least_direct_gap_eV": 1.51, "density_g_per_cm3": 5.45, "volume_Å3_per_atom": 11.35, "magnetic_order": "none", "formation_energy_with_spin_orbit_eV_per_atom": -2.172, "band_gap_with_spin_orbit_eV": 1.51, "least_direct_gap_with_spin_orbit_eV": 1.51, "dimensions_of_bonding": 3, "is_polar": true, "nearest_neighbours_Å": {"Mo–O": 1.89, "Sn–O": 2.05, "Mg–O": 2.08}, "neighbours": {"Mg": "6 O (4 at 2.08 and 2 at 2.12 Å) [MgO₆ octahedron, angles 75 to 100°]", "Sn": "6 O (4 at 2.05 and 2 at 2.07 Å) [SnO₆ octahedron, angles 75 to 99°]", "Mo": "6 O (2 at 1.89, 2 at 1.93 and 2 at 1.94 Å) [MoO₆ octahedron, angles 81 to 96°]", "O1": "1 Mo at 1.94 Å, 1 Sn at 2.07 Å and 1 Mg at 2.08 Å", "O2": "1 Mo at 1.89 Å, 1 Sn at 2.05 Å and 1 Mg at 2.12 Å", "O3": "1 Mo at 1.93 Å, 1 Sn at 2.05 Å and 1 Mg at 2.08 Å"}, "shortest_distances_of_other_pairs_Å": {"Mg–Sn": 3.02, "Mg–Mo": 3.05, "Sn–Mo": 3.1}, "lowest_mixture_of_other_formulas": [{"formula": "MgMoO4", "space_group": "C2/m", "share_of_atoms": 0.667, "formation_energy_eV_per_atom": -2.492, "structure_is_from": "the Materials Project"}, {"formula": "SnO2", "space_group": "P4_2/mnm", "share_of_atoms": 0.333, "formation_energy_eV_per_atom": -1.869, "structure_is_from": "the Materials Project"}], "energy_above_that_mixture_meV_per_atom": 110}, "structure": {"cell": {"a": 4.719, "c": 9.175}, "sites": [["Mg", "2a", 0, 0, 0], ["Sn", "2a", 0, 0, 0.3296], ["Mo", "2a", 0, 0, 0.6678], ["O", "4c", 0.1892, 0.1892, 0.508], ["O", "4c", 0.1936, 0.1936, 0.8175], ["O", "4c", 0.2102, 0.2102, 0.1674]], "relaxed_in": "r²SCAN", "before_relaxation": {"source": "a calculated one from the Alexandria database", "space_group": "P4_2nm", "cell": {"a": 4.785, "c": 9.318}, "sites": [["Mg", "2a", 0, 0, 0], ["Sn", "2a", 0, 0, 0.3295], ["Mo", "2a", 0, 0, 0.6676], ["O", "4c", 0.1893, 0.1893, 0.5077], ["O", "4c", 0.1929, 0.1929, 0.8186], ["O", "4c", 0.2089, 0.2089, 0.1668]]}}, "notes_on_the_results": {"notes": ["Through its 6 O, Mg shares edges with 1 Sn and 1 Mo, and corners with 4 Sn and 4 Mo. Through its 6 O, Sn shares edges with 1 Mg and 1 Mo, and corners with 4 Mg and 4 Mo. Through its 6 O, Mo shares edges with 1 Mg and 1 Sn, and corners with 4 Mg and 4 Sn.", "The formation energy is relative to hcp Mg, grey Sn, bcc Mo and O₂ molecules.", "No moments survive from a start with parallel spins.", "The band gap is direct, at Γ."]}, "run_times": {"relaxation_and_ground_state": ["The learned potential PET-MAD, first guess at the structure, which DFT may not use (18 atoms): 13 s on 4 vCPUs (AMD EPYC).", "r²SCAN single point, 3 runs (18 atoms): from 6 s (36 k-points) to 20 s (192 k-points) on 4 vCPUs (AMD EPYC), summing to 43 s.", "r²SCAN relaxation (18 atoms, 75 k-points, 7 steps): 20 s on 4 vCPUs (AMD EPYC).", "r²SCAN single point with band energies (18 atoms, 75 k-points, bands at 58 k-points): 9 s on 16 vCPUs (AMD EPYC).", "r²SCAN single point with band energies (18 atoms, 75 k-points, bands at 3 k-points): 8 s on 4 vCPUs (AMD EPYC).", "r²SCAN+SOC single point with band energies (18 atoms, 36 k-points, bands at 10 k-points): 12 s on 16 vCPUs (AMD EPYC).", "Together these used 11 vCPU-minutes."]}}